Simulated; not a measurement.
{"formula": "MgAlON", "space_group": "Pca2_1", "property": "Bader charges", "method": {"name": "r²SCAN, with Bader's analysis of the density", "program": "our DFT code", "known_error": "In our tests on over 100 crystals, our DFT code's and VASP's mean charges of an element differed by 0.01 e in the median, and by about 0.3 e at most, in perchlorates, where our DFT code's match a calculation with all the electrons."}, "notes": ["A Bader charge is not an oxidation state: in a salt it's usually smaller, and in an alloy it also counts how the atoms share the space.", "Our own script averages the atoms' charges, and gives any maximum of the density on a bond between two like atoms of a non-metal or metalloid to those atoms.", "The remaining notes are on the crystal's structure and ground state.", "The gap in r²SCAN is typically 20 to 30% too narrow, by our tests."], "structure": {"cell": {"a": 5.525, "b": 6.355, "c": 5.062}, "sites": [["Mg", "4a", 0.0829, 0.1343, 0], ["Al", "4a", 0.0867, 0.6143, 0.0067], ["O", "4a", 0.067, 0.1382, 0.6016], ["N", "4a", 0.0975, 0.6105, 0.6374]], "relaxed_in": "r²SCAN", "starting_structure": "a calculated one from the Open Quantum Materials Database"}, "values": {"mean_charges_e": {"Mg": 1.72, "Al": 2.5, "O": -1.75, "N": -2.47}, "mean_basin_volumes_Å3": {"Mg": 5.1, "Al": 3.8, "O": 17.1, "N": 18.5}}, "ground_state": {"method": "r²SCAN", "program": "our DFT code", "energy_above_hull_meV_per_atom": 85, "magnetic_order": "none"}, "run_times": {"this_property": ["Our DFT code, r²SCAN single point with Bader charges (16 atoms, 240 k-points): 20 s on 4 vCPUs (AMD EPYC)."]}}